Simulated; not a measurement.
{"formula": "RbCrSnS4", "space_group": "Pm", "property": "magnetic ordering temperature, exchange couplings and magnons", "method": {"name": "r²SCAN+rVV10 fit to collinear orders' energies, with a classical Monte Carlo", "program": "The DFT code and UppASD 6.0.2", "known_error": "On insulators in our tests, it came within a quarter of the measured ordering temperature for 8 of 17, and was mostly too high."}, "notes": ["The couplings are from the energies of collinear orders, with the relaxed crystal held. 16 runs were made, in cells of up to 28 atoms. The k-meshes have 12 to 30 points.", "The Curie–Weiss temperature is much rougher than an ordering temperature, and can have the wrong sign where couplings compete.", "A coupling's neighbours are the number of such pairs that an atom of its first site has, on average.", "With the same couplings, quantum spins S would have mean-field and Curie–Weiss temperatures (S + 1)/S times as large as these classical ones.", "For Cr, Mn, Fe and Ni, r²SCAN's couplings are about 1.2 to 2.2 times too strong (judging by Alaei et al., arXiv:2504.15764). Classical spins order too low, which partly hides that in the temperature.", "The values leave out spin–orbit coupling.", "The remaining notes are on the crystal's structure and ground state.", "Without a U, the gap in r²SCAN+rVV10 of a compound with moments on an open d shell can be several times too narrow.", "r²SCAN+rVV10 can choose the wrong magnetic order, or give one to a crystal that really has none."], "caution": "Some of these results are doubtful; see the notes after them.", "structure": {"cell": {"a": 6.194, "b": 3.654, "c": 8.118, "beta": 105.44}, "sites": [["Rb", "1a", 0, 0, 0], ["Cr", "1a", 0.1372, 0, 0.5061], ["Sn", "1b", 0.6375, 0.5, 0.5032], ["S", "1a", 0.521, 0, 0.6849], ["S", "1a", 0.754, 0, 0.3231], ["S", "1b", 0.0449, 0.5, 0.6749], ["S", "1b", 0.2303, 0.5, 0.3363]], "relaxed_in": "r²SCAN+rVV10", "starting_structure": "a calculated one, made by putting other elements into a structure from the Materials Project or the Crystallography Open Database and relaxing it with the learned potential PET-OMat"}, "values": {"neel_temperature_K": 80, "mean_field_temperature_K": 188, "curie_weiss_temperature_K": 21, "model_keeps_the_order": true, "magnon_bandwidth_meV": 54, "fastest_magnon_speed_km_per_s": 14, "mean_spins_with_what_they_induce_μB": {"Cr": 3.0}, "chief_couplings": [{"pair": "Cr–Cr", "distance_Å": 3.65, "neighbours": 2, "spins": "parallel", "J_meV": 14.9}, {"pair": "Cr–Cr", "distance_Å": 6.19, "neighbours": 2, "spins": "opposed", "J_meV": -7.1}, {"pair": "Cr–Cr", "distance_Å": 7.19, "neighbours": 4, "spins": "opposed", "J_meV": -1.9}, {"pair": "Cr–Cr", "distance_Å": 7.31, "neighbours": 2, "spins": "parallel", "J_meV": -1.4}]}, "ground_state": {"method": "r²SCAN+rVV10", "program": "dft", "energy_above_hull_meV_per_atom": 0, "magnetic_order": "antiferromagnetic"}, "notes_on_the_results": {"notes": ["They are fitted to E = −Σ J e·e over pairs of unit vectors, so a positive J favours parallel spins. There are 5 couplings, out to 8.1 Å, which take in those of longer bonds. Of the couplings, 1 is too small to tell from none, and taken as none. The fit misses the energies by 0.05 meV per spin, where those energies span 44 meV per spin.", "All of one atom's couplings add up to: Cr +48.5 meV. In such a sum each counts as positive where it favours this order. In the model, parallel spins lie 22 meV per spin above this order, with the structure held.", "In the model this order is stable against every small turn, so no spiral, canting or other order lies lower.", "In one direction its order has next to no stiffness, since its layers or chains are hardly coupled or since couplings cancel, and a lone layer or chain of such spins never quite orders. So the Monte Carlo's figure is only an estimate: the temperature at which the order spreads across the finite sample that was simulated, or across one of its layers. Whether and where the real crystal orders would depend on its anisotropy and on quantum fluctuations, which are left out.", "The magnons are from linear spin-wave theory without anisotropy. The long waves' speed in the slowest direction couldn't be settled."]}, "run_times": {"this_property": ["r²SCAN+rVV10 single point, 6 runs (28 atoms, spin-polarised): from 13 s (12 k-points) to 26 s (20 k-points) on 16 vCPUs (Intel Xeon), summing to 1.9 min.", "r²SCAN+rVV10 single point, 10 runs (14 atoms, spin-polarised): from 19 s (24 k-points) to 39 s (30 k-points) on 4 vCPUs (Intel Xeon), summing to 4.5 min.", "UppASD, classical Heisenberg Monte Carlo temperature scan with the model's ground state and spin waves (4 spins and 20 couplings per cell, supercells of some thousands of spins): 30 s on 16 vCPUs (AMD EPYC).", "Together these used 57 vCPU-minutes."]}}